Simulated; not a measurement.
{"formula": "Hg2RuBr8", "space_group": "P-1", "property": "band gap", "method": {"name": "HSE06, without phonons or spin–orbit coupling", "program": "dft", "known_error": "In our one test on a magnet of a 4d or 5d metal HSE06's gap was about 2 eV wider than the measured one, and in 44 magnetic insulators of 3d metals it missed by 0.7 eV on average."}, "notes": ["Whether the gap is direct is judged in the zone of the magnetic cell, which is twice as large as the crystal's primitive cell and folds its bands.", "Spin–orbit coupling, which is left out, may change this gap.", "The remaining notes are on the crystal's structure and ground state.", "The magnetic orders were compared without spin–orbit coupling, which is strong on Ru, and can change which is lowest.", "r²SCAN+rVV10 can choose the wrong magnetic order, or give one to a crystal that really has none."], "values": {"band_gap_eV": 1.29, "gap_type": "indirect, but nearly direct", "least_direct_gap_eV": 1.3, "band_gap_with_spin_orbit_eV": null}, "structure": {"cell": {"a": 6.757, "b": 7.156, "c": 7.399, "alpha": 113.19, "beta": 90.44, "gamma": 90.16}, "sites": [["Hg", "2i", 0.476, 0.7268, 0.7218], ["Ru", "1a", 0, 0, 0], ["Br", "2i", 0.1412, 0.6529, 0.8947], ["Br", "2i", 0.1565, 0.0971, 0.3268], ["Br", "2i", 0.2977, 0.1144, 0.8721], ["Br", "2i", 0.3519, 0.6298, 0.3436]], "relaxed_in": "r²SCAN+rVV10", "starting_structure": "a calculated one from the Alexandria database"}, "ground_state": {"method": "r²SCAN+rVV10", "program": "dft", "energy_above_hull_meV_per_atom": 19, "band_gap_eV": 0.41, "band_gap_with_spin_orbit_eV": 0.38, "magnetic_order": "antiferromagnetic"}, "notes_on_the_results": {"notes": ["HSE06 with spin–orbit coupling isn't set up here for magnets. The change that the coupling makes in r²SCAN+rVV10 would leave a gap of 1.26 eV, but what it does to this partly filled shell there needn't hold in HSE06.", "The remaining notes are on the crystal's structure and ground state.", "The crystal's relaxation began in space group C2/m with 11 atoms in the primitive cell, and didn't keep that symmetry."]}, "run_times": {"this_property": ["HSE06 single point with band energies (22 atoms, 12 k-points, bands at 10 k-points, spin-polarised): 77 s on 32 vCPUs (Intel Xeon)."]}}